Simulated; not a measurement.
{"formula": "TaCoSn", "space_group": "F-43m", "property": "refractive index and optical absorption", "method": {"name": "r²SCAN by independent particles, moved to HSE06's gap, without excitons, local fields, phonons or spin–orbit coupling", "program": "dft", "known_error": "In our tests on 54 crystals with direct gaps over 1.2 eV, it missed the refractive index measured below the gap by 3% on average, while Abbe numbers were about a quarter too high, and absorption near the edge was often only half the measured."}, "notes": ["The onsets share the error of HSE06's gap. In our tests on eight compounds of Cr, Fe, Co or Ni without moments, HSE06's gap was always wider than the measured one, by 0.5 to 2.3 eV, about as much as it lay above plain r²SCAN's.", "Coordinates of k are in the reciprocal axes of the conventional cell.", "The remaining notes are on the crystal's structure and ground state.", "In an intermetallic compound, boride, carbide or silicide of a transition metal, the gap in r²SCAN can be too wide as well as too narrow."], "caution": "Some of these results are doubtful; see the notes after them.", "values": {"refractive_index_at_long_wavelengths": 4.32, "electronic_permittivity": 18.7, "refractive_index_at_589_nm": 6.06, "abbe_number": null, "onset_of_direct_absorption_at_1_per_μm_eV": 1.97, "onset_above_band_gap_eV": 0.45, "onset_of_direct_absorption_at_10_per_μm_eV": 2.14, "direct_absorption_at_589_nm_per_μm": 8.6, "efficiency_of_an_ideal_solar_cell_0.5_μm_thick_by_direct_absorption_percent": 16.8}, "structure": {"cell": {"a": 5.919}, "sites": [["Ta", "4a", 0, 0, 0], ["Co", "4c", 0.25, 0.25, 0.25], ["Sn", "4b", 0.5, 0.5, 0.5]], "relaxed_in": "r²SCAN", "starting_structure": "a calculated one from the Materials Cloud three-dimensional crystals database, as copied in the data set Massive Atomic Diversity"}, "ground_state": {"method": "r²SCAN", "program": "dft", "energy_above_hull_meV_per_atom": 0, "magnetic_order": "none"}, "notes_on_the_results": {"notes": ["Every transition is moved up by 0.23 eV, which makes the least direct gap 1.97 eV, as in HSE06. The band gap in HSE06 is 1.53 eV, and without phonons nothing is absorbed between the two.", "The transition across r²SCAN's least direct gap, at a point near k = (1, 0.17, 0), is weak: its Kane energy 2|p|²/m is 0.40 eV, as a mean over polarisations. The first transition at that point whose mean Kane energy is 1 eV or more lies 0.62 eV higher.", "Up to 9 eV, the mean ε₂, smoothed, has peaks of 63 at 2.8 eV, 20 at 3.9 eV and 14 at 6.2 eV.", "Light of 589 nm lies above the direct gap, so the index there is the real part of a complex one, which we haven't tested and which can change fast with the wavelength. The index rises by 2.3445 from 656 to 486 nm, for an Abbe number of 2.2, which doesn't count, since the crystal absorbs at or near those wavelengths.", "Sunlight (AM1.5G) offers 28.1 mA/cm² above the band gap of 1.53 eV, of which a film 500 nm thick on a mirror, with no reflection at its front, absorbs 15.1. With only the radiative loss of a perfect absorber with that gap, a film's efficiency would be 16.8%. That counts only direct absorption. With so indirect a gap a real film also absorbs with a phonon's help, as silicon does, and could be far more efficient.", "Spin–orbit coupling, which is left out, narrows the least direct gap by 0.29 eV, and may move the onsets by as much. The absorption at 589 nm could then be much stronger."]}, "run_times": {"this_property": ["HSE06 single point with band energies (3 atoms, 7×7×7 k-mesh, bands at 4 k-points): 23 s on 16 vCPUs (AMD EPYC).", "r²SCAN single point with independent-particle optics, 2 runs (3 atoms, 7×7×7 k-mesh): 5 s (1 k-point for the optics, 16 empty bands) and 11 s (22 empty bands) on 4 vCPUs.", "Together these used 7.2 vCPU-minutes."]}}